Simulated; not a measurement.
{"formula": "Fe3Sn2", "space_group": "R-3m", "property": "surface energy and work function", "of": {"face": "(0 1 -1 2)", "termination": "FeSn, with 2 Fe at 0.23 Å beneath it as cut"}, "method": {"name": "r²SCAN on a slab", "program": "dft"}, "notes": ["The cut breaks 15.3 Fe–Fe (2.55 to 2.58 Å), 15.3 Fe–Sn (2.67 to 2.76 Å) and 2.6 Sn–Sn (3.08 Å) bonds per nm², for the two new faces together.", "The slab is bare and stoichiometric. A learned potential (PET-OMat) chose its cut and starting positions, from which r²SCAN relaxed it.", "The values leave out spin–orbit coupling.", "The remaining notes are on the crystal's structure and ground state.", "r²SCAN puts the magnetic metals Cr, Fe and Co too low in energy beside many of their compounds, so one that has been made can seem unstable, most of all where that element is among its competing phases. r²SCAN puts grey tin, the reference for Sn, about 0.1 eV per atom too far below white tin, the metal (against the real difference in Mehl et al., arXiv:2010.07168). So a metal's formation energy can be about 0.1 eV too high for each Sn atom, as our fit to measured intermetallics also finds, with a wide scatter. That changes its energy above the hull only where elemental Sn is a competing phase.", "r²SCAN can give a metal moments that are too large, or that the real one lacks, and can choose the wrong order."], "caution": "Some of these results are doubtful; see the notes after them.", "structure": {"cell": {"a": 5.326, "c": 20.006}, "sites": [["Fe", "18h", 0.1598, 0.8402, 0.4469], ["Sn", "6c", 0, 0, 0.1043], ["Sn", "6c", 0, 0, 0.3303]], "relaxed_in": "r²SCAN", "starting_structure": "a calculated one from the Materials Project", "slab": {"atoms": 30, "thickness_A": 12.6, "surface_cell": {"a": 5.33, "b": 7.34, "gamma": 90.0}}}, "values": {"surface_energy_J_per_m2": null, "work_function_eV": null}, "ground_state": {"method": "r²SCAN", "program": "dft", "energy_above_hull_meV_per_atom": 70, "magnetic_order": "ferromagnetic"}, "notes_on_the_results": {"notes": ["More than 3.5 Å below the face, neighbouring atoms move 0.6 Å against each other as the slab relaxes, so it may no longer be a piece of this crystal. So its figures are unreliable, and none is given as a value.", "The remaining notes are on the crystal's structure and ground state.", "Learned potentials relaxed some other structures of this formula and put them higher, and DFT didn't calculate them, so one may still be lower."], "on_the_method": {"known_error": "None applies, since it gives no value."}}, "run_times": {"this_property": ["The learned potential PET-OMat, first guess at the structure, which DFT may not use (10 atoms): 10 s on 4 vCPUs (Intel Xeon).", "The learned potential PET-OMat, screening and relaxations of candidate slabs, 3 runs (at most 96 atoms): from 33 s (1 face) to 2.2 min (13 faces) on 16 vCPUs (Intel Xeon), summing to 3.4 min.", "r²SCAN relaxation in a fixed cell, 4 runs (spin-polarised, cell with vacuum): from 2.4 min (20 atoms, 49 k-points, 4 steps) to 12 min (30 atoms, 49 k-points, 11 steps) on 16 vCPUs (AMD EPYC), summing to 29 min.", "r²SCAN single point, 7 runs (spin-polarised): from 41 s (20 atoms, 121 k-points, cell with vacuum) to 7.6 min (30 atoms, 121 k-points, cell with vacuum) on 16 vCPUs (AMD EPYC), summing to 32 min.", "Together these used 17 vCPU-hours.", "These runs were for 4 cuts of its faces together."]}}